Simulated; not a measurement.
{"formula": "Ag2HfF6", "space_group": "P-62m", "property": "lattice thermal conductivity", "of": {"temperature_K": 300}, "method": {"name": "the phonons' Boltzmann equation with three-phonon, four-phonon and isotope scattering, and wave-like tunnelling between branches, on forces from r²SCAN", "program": "The DFT code, phono3py 4.13 and FourPhonon 1.3, with our own scripts for the force constants", "known_error": "In our test of r²SCAN near 300 K on 7 crystals with such strongly damped phonons, it was typically a factor of 1.4 from the measured value, and mostly too low."}, "notes": ["The crystal is taken as perfectly ordered, and any mixing of its elements on one kind of site, as in a solid solution, would usually lower the conductivity, and greatly if their masses differ widely.", "The conductivity is a mean over directions, for the perfect lattice as it is at 0 K, whether or not that survives to this temperature.", "The force constants were fitted to the forces in 100 randomly displaced supercells, with Born charges found by perturbation theory with r²SCAN.", "The strongest bonds set the cubic forces' share, which says little of a loosely held atom.", "The carriers' medians are weighted by the heat that each mode carries, and that of the free path needn't be the product of the other two. These medians follow whichever modes still carry the heat, so more scattering can raise them.", "The carriers' speed along a direction is only its part that way, and the figures that name no direction are of the mean.", "Branches are counted from the lowest at each wavevector.", "The phonons' mesh has 1,215 wavevectors, and a listed mode's share of the heat is that of all its equivalent wavevectors together. The modes nearest Γ also stand for the longer waves that the mesh misses, so their shares, and those of the lowest frequencies, depend on the mesh. The four-phonon rates are sampled at random, so the lifetime and share of a mode that is scattered mostly that way can be far off.", "Tunnelling between branches is in the conductivity, and is left out of the shares of the heat and of the medians.", "The grains' walls are taken to scatter every phonon. The values by axis within one grain have the bulk crystal's tunnelling.", "An element's sites are numbered in the order in which the structure lists them.", "Wavevectors q are in the reciprocal axes of the conventional cell.", "The values leave out spin–orbit coupling.", "The remaining notes are on the crystal's structure and ground state.", "r²SCAN puts Cu's and Ag's filled d levels too high, so such a compound's gap is typically 1 to 2 eV too narrow, and can close.", "With spin–orbit coupling a gap in r²SCAN is usually too narrow, so it needn't be nearer the real one than the gap without."], "caution": "Some of these results are doubtful; see the notes after them.", "values": {"conductivity_W_per_m_K": 1.8, "conductivity_by_axis_W_per_m_K": {"a": 1.1, "b": 1.1, "c": 3.1}, "isotopically_pure_conductivity_W_per_m_K": 1.8, "conductivity_in_100_nm_grains_W_per_m_K": 1.7, "conductivity_by_axis_within_one_100_nm_grain_W_per_m_K": {"a": 0.98, "b": 0.98, "c": 3.0}, "frequency_below_which_heat_is_carried_in_100_nm_grains_cm-1": {"50%": 81, "90%": 249}, "percent_of_heat_by_the_lowest_three_branches_in_100_nm_grains": 38, "lattice_thermal_diffusivity_mm2_per_s": 0.62, "isochoric_heat_capacity_MJ_per_m3_K": 2.92, "heat_carriers": {"median_free_path_nm": 2.4, "median_speed_km_per_s": 2.0, "median_lifetime_ps": 1.1, "percent_of_heat_capacity_that_carries_half_the_heat": 4.2}, "heat_carriers_along_the_best_direction": {"median_speed_km_per_s": 2.2, "median_lifetime_ps": 0.69, "percent_of_heat_capacity_that_carries_half_the_heat": 5.6}, "heat_carriers_along_the_worst_direction": {"median_speed_km_per_s": 1.3, "median_lifetime_ps": 4.4, "percent_of_heat_capacity_that_carries_half_the_heat": 0.32}, "frequency_below_which_heat_is_carried_cm-1": {"50%": 71, "90%": 243}, "percent_of_heat_by_frequency_cm-1": {"0 to 50": 39, "50 to 100": 23, "100 to 150": 10, "150 to 200": 9, "200 to 250": 10, "250 to 300": 2, "300 to 350": 3, "over 350": 4}, "percent_of_heat_by_branch": {"1": 11, "2": 16, "3": 16, "4": 8, "5": 6, "6": 4, "7 to 27": 38}, "modes_that_carry_the_most_heat": [{"branch": 3, "at": "q = (1/9, 0, 0)", "equivalent_wavevectors": 6, "frequency_cm-1": 28, "speed_km_per_s": 3.9, "lifetime_ps": 20, "percent_of_heat": 7.6}, {"branch": 2, "at": "q = (1/9, 0, 1/15)", "equivalent_wavevectors": 12, "frequency_cm-1": 21, "speed_km_per_s": 2.0, "lifetime_ps": 19, "percent_of_heat": 3.4}, {"branch": 3, "at": "q = (1/9, 0, 1/15)", "equivalent_wavevectors": 12, "frequency_cm-1": 35, "speed_km_per_s": 3.4, "lifetime_ps": 4.6, "percent_of_heat": 2.2}, {"branch": 2, "at": "q = (1/9, 0, 0)", "equivalent_wavevectors": 6, "frequency_cm-1": 10, "speed_km_per_s": 1.5, "lifetime_ps": 40, "percent_of_heat": 2.2}, {"branch": 1, "at": "q = (1/9, 0, 1/15)", "equivalent_wavevectors": 12, "frequency_cm-1": 14, "speed_km_per_s": 1.5, "lifetime_ps": 15, "percent_of_heat": 1.4}, {"branch": 1, "at": "q = (1/9, 0, 0)", "equivalent_wavevectors": 6, "frequency_cm-1": 10, "speed_km_per_s": 1.4, "lifetime_ps": 30, "percent_of_heat": 1.4}, {"branch": 6, "at": "q = (1/3, 2/9, 2/15)", "equivalent_wavevectors": 24, "frequency_cm-1": 81, "speed_km_per_s": 3.7, "lifetime_ps": 1.5, "percent_of_heat": 1.3}, {"branch": 2, "at": "q = (1/9, 1/9, 1/15)", "equivalent_wavevectors": 12, "frequency_cm-1": 27, "speed_km_per_s": 2.1, "lifetime_ps": 7.3, "percent_of_heat": 1.2}], "heat_capacity_weighted_anharmonic_linewidth_percent_of_frequency": 6.9, "cubic_forces_at_classical_thermal_displacements_percent_of_harmonic": 17, "four_phonon_percent_of_heat_carrying_phonons_scattering": 23, "tunnelling_percent_of_conductivity": 25}, "structure": {"cell": {"a": 6.143, "c": 3.411}, "sites": [["Ag", "2c", "1/3", "2/3", 0], ["Hf", "1b", 0, 0, 0.5], ["F", "3f", 0.2279, 0, 0], ["F", "3g", 0.664, 0, 0.5]], "relaxed_in": "r²SCAN", "starting_structure": "a calculated one, made by putting other elements into a structure from the Materials Project or the Crystallography Open Database and relaxing it with the learned potential PET-OMat"}, "ground_state": {"method": "r²SCAN", "program": "dft", "energy_above_hull_meV_per_atom": 15, "magnetic_order": "none"}, "notes_on_the_results": {"notes": ["The conductivity would be 26% higher without four-phonon scattering, and 2% lower in the relaxation-time approximation.", "Our own correction for the longest sound waves, which phono3py's mesh samples poorly, gives 6% of the conductivity.", "Tunnelling isn't calculated again for the mean values without four-phonon scattering, with one isotope of each element and in grains, but is held at 0.44 W/(m K).", "By the fitted force constants, the lowest optical mode at Γ is 45 cm⁻¹, moving the atoms mostly along c, with 100% of its kinetic energy on Ag; and the lowest mode of the waves that double the cell, at M, is 33 cm⁻¹, moving the atoms mostly along c, with 44% of its kinetic energy on Hf, 31% on Ag and 25% on F (13% on F1 and 12% on F2). Under 40 cm⁻¹ the fit can be off by tens of cm⁻¹, and can hide a weak instability.", "At 300 K its phonons are strongly damped. Heat then also shifts their frequencies, which is left out, and can change the value by a third or more.", "A separate calculation of its harmonic spectrum, by frozen waves, found no imaginary mode at its own wavevectors.", "The remaining notes are on the crystal's structure and ground state.", "The crystal lies 15 meV per atom above another structure of this formula, one built by analogy with a form of K₂HfF₆, in space group C2/c."]}, "run_times": {"this_property": ["Drawing of randomly displaced supercells: 1 s on 4 vCPUs (AMD EPYC).", "r²SCAN single point, 104 runs: from 9 s (27 atoms, 2×2×2 k-mesh) to 30 s (45 atoms, 2×2×2 k-mesh) on 4 vCPUs (AMD EPYC), summing to 32 min.", "r²SCAN DFPT permittivity and Born charges with their ground state (9 atoms, 112 k-points, further k-points of its own for the field's response): 37 s on 4 vCPUs (AMD EPYC).", "phono3py and FourPhonon, phonon Boltzmann transport with three-phonon scattering and randomly sampled four-phonon processes, after a fit of force constants to given forces (9 atoms, 1,215 three-phonon q-points): 3.7 min on 16 vCPUs (AMD EPYC).", "Together these used 3.2 vCPU-hours."]}}